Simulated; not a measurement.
{"formula": "ZrFe4B", "space_group": "P6/mmm", "property": "magnetic moments under pressure", "method": {"name": "r²SCAN, from cells of slightly less and more volume with the shape and atoms relaxed, at 0 K", "program": "dft", "known_error": "In our tests of r²SCAN on three strongly magnetic metals, the net moment's fall with pressure was within 12% of the measured one in two of them, but three times too small in YFe₂, and in 29 crystals whose d ln m/d ln V was 1 or more, another meta-GGA found no magnetic order in half, and typically differed by a factor of two in the rest."}, "notes": ["The remaining notes are on the crystal's structure and ground state.", "r²SCAN puts the magnetic metals Cr, Fe and Co too low in energy beside many of their compounds, so one that has been made can seem unstable, most of all where that element is among its competing phases.", "r²SCAN can give a metal moments that are too large, or that the real one lacks, and can choose the wrong order."], "caution": "The crystal's structure or ground state is in some doubt; see the notes after the results.", "structure": {"cell": {"a": 4.924, "c": 7.02}, "sites": [["Zr", "1a", 0, 0, 0], ["Zr", "1b", 0, 0, 0.5], ["Fe", "2c", "1/3", "2/3", 0], ["Fe", "6i", 0.5, 0, 0.2843], ["B", "2d", "1/3", "2/3", 0.5]], "relaxed_in": "r²SCAN", "starting_structure": "a calculated one from the Alexandria database"}, "values": {"log_moment_slope_with_log_volume": 1.08, "hydrostatic_bulk_modulus_GPa": 173}, "ground_state": {"method": "r²SCAN", "program": "dft", "energy_above_hull_meV_per_atom": 140, "magnetic_order": "ferrimagnetic", "kind_of_order_is_decided_in_this_method": false}, "notes_on_the_results": {"notes": ["With 2% less and more volume (steps of 0.02 in ln V), and the shape and atoms relaxed, in the same magnetic order, the pressure changes by +3.62 and −3.29 GPa, which is a bulk modulus of 173 GPa. Each 1% of volume changes a by 0.35% and c by 0.30%.", "The integral of the spin density's size, which is 1.82 μB per atom, changes by −2.13% when squeezed and by +2.18% when stretched, so d ln m/d ln V is 1.08. The net moment changes by −0.129 and +0.133 μB per formula unit.", "The remaining notes are on the crystal's structure and ground state.", "The magnetic order is undecided, since the lowest states are too close to rank with confidence."]}, "run_times": {"this_property": ["r²SCAN relaxation in a fixed cell, 5 runs (12 atoms, 700 k-points, spin-polarised): from 11 s (1 step) to 30 s (3 steps) on 16 vCPUs, summing to 1.7 min."]}}